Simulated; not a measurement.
{"formula": "Ti3Pd2Si3", "space_group": "Cmcm", "property": "relaxed structure and formation energy", "method": {"name": "r²SCAN", "program": "dft", "known_error": "On alloys and other crystals with few anions or none in our tests, it missed measured formation enthalpies by 0.05 eV per atom and volumes by 1.5% on average. Its competing phases and elements may have used any of our builds. Put on one zero, their energies agreed within 0.13 meV per atom in nine of ten, but about one magnetic run in fifty ended in another state."}, "notes": ["The hull is built from a list of measured and predicted phases of these elements, in the same method. Most of those were relaxed by a learned potential and then loosely by DFT, which in a few left the potential's cell as it was.", "In our tests the cohesive energies of 22 transition metals missed by 0.4 eV per atom on average, and a compound carries its elements' errors in proportion.", "The states at the Fermi level are averaged over about 0.1 eV.", "A label such as Ti1 counts that element's sites, in the structure's order.", "The formation energy is relative to ω-Ti (lower in r²SCAN than its usual form), fcc Pd (ferromagnetic in r²SCAN, unlike the real metal; the moments lower that metal by about 10 meV per Pd atom) and diamond Si.", "Our list of phases has no other structure of this formula, so none was compared."], "values": {"formation_energy_eV_per_atom": -0.784, "energy_above_hull_meV_per_atom": 67, "cohesive_energy_eV_per_atom": 5.32, "band_gap_eV": 0.0, "states_at_fermi_level_per_eV_per_atom": 0.62, "unenhanced_sommerfeld_coefficient_mJ_per_K2_per_mol_of_atoms": 1.46, "density_g_per_cm3": 6.1, "volume_Å3_per_atom": 14.98, "magnetic_order": "none", "dimensions_of_bonding": 3, "is_polar": false, "nearest_neighbours_Å": {"Si–Si": 2.28, "Pd–Si": 2.36, "Ti–Si": 2.61}, "neighbours": {"Ti1": "5 Si (2 at 2.61, 1 at 2.82 and 2 at 2.95 Å), 4 Pd at 2.91 Å and 4 Ti at 3.16 Å", "Ti2": "6 Si (2 at 2.61, 2 at 2.66 and 2 at 2.83 Å), 4 Pd (2 at 2.91, 1 at 2.94 and 1 at 3.14 Å) and 4 Ti (2 at 3.16, 1 at 3.20 and 1 at 3.29 Å)", "Pd": "4 Si (2 at 2.36, 1 at 2.42 and 1 at 2.43 Å), 6 Ti (4 at 2.91, 1 at 2.94 and 1 at 3.14 Å) and 2 Pd at 2.95 Å", "Si1": "2 Pd at 2.42 Å and 7 Ti (4 at 2.61, 1 at 2.82 and 2 at 2.95 Å)", "Si2": "1 Si at 2.28 Å, 3 Pd (2 at 2.36 and 1 at 2.43 Å) and 5 Ti (1 at 2.61, 2 at 2.66 and 2 at 2.83 Å)"}, "lowest_mixture_of_other_formulas": [{"formula": "TiPdSi", "space_group": "Pnma", "share_of_atoms": 0.75, "formation_energy_eV_per_atom": -0.869, "structure_is_from": "the Materials Project"}, {"formula": "TiSi", "space_group": "Pnma", "share_of_atoms": 0.25, "formation_energy_eV_per_atom": -0.796, "structure_is_from": "the Materials Project"}], "energy_above_that_mixture_meV_per_atom": 67}, "structure": {"cell": {"a": 3.761, "b": 10.182, "c": 12.52}, "sites": [["Ti", "4c", 0, 0.1347, 0.25], ["Ti", "8f", 0, 0.4406, 0.1221], ["Pd", "8f", 0, 0.2734, 0.5887], ["Si", "4c", 0, 0.8581, 0.25], ["Si", "8f", 0, 0.0982, 0.0437]], "relaxed_in": "r²SCAN", "before_relaxation": {"source": "a guess, made by putting other elements into a known structure and scaling its cell", "space_group": "Cmcm", "cell": {"a": 3.766, "b": 9.695, "c": 12.783}, "sites": [["Ti", "4c", 0, 0.1337, 0.25], ["Ti", "8f", 0, 0.4268, 0.1177], ["Pd", "8f", 0, 0.2834, 0.5844], ["Si", "4c", 0, 0.8342, 0.25], ["Si", "8f", 0, 0.109, 0.0388]]}}, "notes_on_the_results": {"notes": ["DFT reaches this structure both by itself and after a learned potential has taken the relaxation's first steps. No distortion of lower symmetry was looked for, except any that an order of spins or orbitals brings, so the crystal may be unstable against one.", "No lower state came from starting with parallel or opposed spins."]}, "run_times": {"relaxation_and_ground_state": ["The learned potential PET-MAD, first guess at the structure, which DFT may not use (16 atoms): 12 s on 4 vCPUs (Intel Xeon).", "r²SCAN single point, 3 runs (16 atoms): from 14 s to 28 s (both of those: 40 k-points, spin-polarised) on 4 vCPUs, summing to 58 s.", "r²SCAN single point, 9 runs: from 6 s (16 atoms, 180 k-points, spin-polarised, light settings) to 29 s (32 atoms, 90 k-points, spin-polarised, light settings) on 16 vCPUs (AMD EPYC), summing to 2.2 min.", "r²SCAN relaxation, 2 runs (16 atoms): 11 s (80 k-points, 6 steps) and 14 s (160 k-points, 5 steps) on 16 vCPUs (AMD EPYC).", "r²SCAN single point with band energies (16 atoms, 192 k-points, bands at 198 k-points): 20 s on 16 vCPUs (AMD EPYC).", "Together these used 52 vCPU-minutes."]}}